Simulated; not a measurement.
{"what": "Modifying a surface, as before an etch: added O, on Ge(100)-(2×1), with one Cl on each dimer atom", "coverage": "4 O atoms in the cell, which is 3.1 per nm², or 1/2 for each (1×1) cell of the unreconstructed face", "series": "The coverage changes, through 1, 2, 4, 8, 16 and 24 in the cell.", "method": "Plane-wave PAW DFT in our DFT code, with a smooth cutoff centred on 570 eV, a Γ-centred 3×3 mesh, a dipole correction, and Gaussian smearing of 0.02 eV, extrapolated to zero. Slabs and gases were relaxed in r²SCAN+rVV10. RPBE, rev-vdW-DF2 and HSE06 are single points on the r²SCAN+rVV10 structures and lattice, and of those only rev-vdW-DF2 has dispersion. The cell keeps the untreated lattice, so a modified layer can be strained. Energies have no zero-point, thermal or spin–orbit terms, and none is a barrier. Each slab's energy had a search for lower electronic states, spin-polarised ones included (a lighter one in HSE06). Each gas is the lowest of a few shapes, in each functional's own lowest spin, which needn't be the measured ground state.", "starting_surface": "Cl₈Ge₅₆H₁₆, over 128.0 Å². The slab was cut from the bulk crystal, with 7 atomic layers and an H-capped back. The lowest 2 layers and their H are held.", "search": "Basin hopping with short anneals, on the learned potentials PET-MAD-XS and PET-MAD-S (1.6), which have no spin, tried 4,852 structures, with the added atoms on the surface, in its bonds and beneath it. From the lowest, 200 more were tried on another learned potential. The lowest structures at a lower coverage (repeated at other sites) and at a neighbouring coverage (after a further search) were also tried here, first on a learned potential. The surface's own atoms could move, but none was added or lost. A structure didn't count if a molecule had come off, if two like added atoms had bonded, if one lay among the held atoms, or if it stood over 6 Å above the starting top. DFT calculated 20 of them and relaxed 15, with PET-MAD-S choosing the optimiser's steps. The lowest in this cell needn't be the real surface's form, nor one that it can reach.", "known_errors": "This kind's check against measurements passed for structures, and missed for energies and levels. In r²SCAN+rVV10, 25 bond lengths of adatoms on metals, Si and Ge were off by a mean 1.3% (0.03 Å), and the commonest site was right in all 30 layers, though for I on Ni(100) the lowest structure was a rebuilt one, and not the measured overlayer. It overbound H, O, Cl and I on metals by a mean 12% of the bond to the free atom (0.41 eV in 14 cases, against a mark of 8%), and by 28% in the four with a halogen. On those 14, rev-vdW-DF2 erred by 12% and RPBE by 5%. They take the lowest calculated coverage, which can be below the measured one. In r²SCAN+rVV10, eight changes of a work function, ionisation energy or electron affinity were off by a mean 38% (0.51 eV, against a mark of 25%), and 11 of 12 measured signs were right. The largest error was 87% (2.6 eV), for O on diamond, where the search found a rebuilt layer that the real surface needn't have. No binding energy was checked on a semiconductor. Against nine measured enthalpies of reactions among main-group gases, the bare electronic energies were off by a mean 2% (0.16 eV) in r²SCAN+rVV10, 8% in RPBE, 5% in rev-vdW-DF2 and 2% in HSE06. Against four of tungsten's fluorides, which also lack spin–orbit coupling, r²SCAN+rVV10 overbound by a mean 7% (0.9 eV). Removal energies haven't been checked against measurements, and aren't etch rates. They can jump by several eV between coverages, with how well the hole heals. Of about 1,600 whose remaining atoms another calculation also reached, a fifth were over 10% lower with the rest in its lowest known form. RPBE's removal energies can be far below the others'. In one test each on Si, TiN and HfO₂, relaxing the slabs in RPBE at its own volume raised them by 1, 5 and 19% (up to 0.65 eV), which closed under a fifth of that difference. A second search, twice as hard and from another seed, ended over 0.05 eV a cell above or below the first in 3 of 78 plain overlayers, and in 33 of 76 rebuilt layers. Those 33 differed by a median 3% of the mean reaction energy (0.04 eV), and four by over 10%. On the same structures and one k-point, VASP differed from our DFT code by a mean 0.7% in both 173 reaction energies (0.01 eV) and 100 removal energies (0.03 eV). Lower structures can still have been missed. A rebuilt layer's shift of levels depends on the structure that its search ended in, which all the methods share. In 76 such layers a second search moved it by a mean 22% (0.24 eV) in r²SCAN+rVV10, and by up to 2 eV, with a change of sign. It moved 78 plain overlayers' shifts by a mean 4%, and seven of those by 0.05 to 0.5 eV.", "lowest_structure_in_r²SCAN+rVV10": "Back bonds broken in the cell: 4. Added atoms that lie beneath a neighbour: 0.", "reaction_energies_eV (negative is downhill)": [{"reaction": "1/2 O₂(g) → O(surface)", "mean_from_the_starting_surface": {"r²SCAN+rVV10": -2.48, "RPBE": -1.8, "rev-vdW-DF2": -2.29, "HSE06": -2.21}, "methods_on_its_sign": "they agree", "mean_from_2_to_4_in_the_cell": {"r²SCAN+rVV10": -2.35, "RPBE": -1.74, "rev-vdW-DF2": -2.19, "HSE06": -2.1}}, {"reaction": "O(g) → O(surface)", "mean_from_the_starting_surface": {"r²SCAN+rVV10": -5.31, "RPBE": -4.7, "rev-vdW-DF2": -5.37, "HSE06": -4.92}, "methods_on_its_sign": "they agree"}, {"reaction": "H₂O(g) → O(surface) + H₂(g)", "mean_from_the_starting_surface": {"r²SCAN+rVV10": 0.0, "RPBE": 0.56, "rev-vdW-DF2": 0.14, "HSE06": 0.41}, "methods_on_its_sign": "too near zero to tell"}], "taking_off_an_atom": {"about": "The energy to take one atom of the surface into the gas, alone or with ligands from within 5 Å. PET-MAD-S ranked up to 12 unlike atoms that have enough within that reach, mostly with only their own and the nearest others, and DFT relaxed what the easiest of those left behind. That had no further search, so each value is an upper bound on its reaction's energy in this cell. A lone atom was taken from a modified site. Bonds and moves are net changes, since a like atom can drop into the hole. Only these products were tried.", "from_this_surface": [{"leaves_as": "GeCl(g)", "its_unpaired_electrons_in_r²SCAN+rVV10": 1, "energy_eV": {"r²SCAN+rVV10": 4.27, "RPBE": 2.57, "rev-vdW-DF2": 3.55, "HSE06": 3.76}, "methods_on_the_sign": "they agree", "bonds_cut": {"Ge–Ge": 2, "Ge–O": 1}, "net_bonds_gained_by_the_rest": {"Ge–O": 1}, "its_ligands": "It had 1 of its 1 ligand already.", "atoms_tried": 9, "largest_move_of_the_rest_Å": 1.88}, {"leaves_as": "GeO(g)", "its_unpaired_electrons_in_r²SCAN+rVV10": 0, "energy_eV": {"r²SCAN+rVV10": 3.42, "RPBE": 1.91, "rev-vdW-DF2": 2.55, "HSE06": 3.1}, "methods_on_the_sign": "they agree", "bonds_cut": {"Ge–Ge": 1, "Ge–Cl": 1, "Ge–O": 2}, "net_bonds_gained_by_the_rest": {"Ge–O": 1, "Ge–Cl": 1}, "its_ligands": "It had 1 of its 1 ligand already.", "atoms_tried": 9, "largest_move_of_the_rest_Å": 2.48}], "from_the_starting_surface": [{"leaves_as": "GeCl(g)", "its_unpaired_electrons_in_r²SCAN+rVV10": 1, "energy_eV": {"r²SCAN+rVV10": 4.75, "RPBE": 3.36, "rev-vdW-DF2": 3.96, "HSE06": 4.51}, "methods_on_the_sign": "they agree", "bonds_cut": {"Ge–Ge": 3}, "its_ligands": "It had 1 of its 1 ligand already.", "atoms_tried": 2, "largest_move_of_the_rest_Å": 1.55, "with_the_rest_in_its_lowest_known_form": {"about": "Another calculation reached a lower structure of the remaining atoms, from another starting surface on the same held atoms. Getting there from this one may take several hops, which weren't calculated.", "energy_eV": {"r²SCAN+rVV10": 4.51, "RPBE": 3.48, "rev-vdW-DF2": 3.78, "HSE06": 4.32}}}]}, "the_modified_layer": {"about": "All in r²SCAN+rVV10, as means over each group. For the surface's own atoms, two numbers are the values before and after the modification. Bonds are judged by distance. A back bond joins two of the starting surface's atoms, other than H and terminal groups, and counts as broken once it's 25% longer or another atom has gone into it. ICOHP (more negative for a stronger covalent bond, and not a bond energy) and the bond order ICOBI come from our DFT code's own, still provisional projection, and compare only between bonds of the same elements. Bader's charges are left out where their basins are in doubt. Löwdin's depend on the projection, and show only trends.", "added_atoms": [{"atoms": "4 O, bonded to 2 Ge", "height_over_those_Å": 0.37, "Bader_charge_e": -1.26, "Löwdin_charge_e": -0.73, "O–Ge": {"length_Å": 1.776, "ICOHP_eV": -7.22, "ICOBI": 0.77}}], "lowest_and_highest_added_atom_over_the_starting_top_Å": [-2.17, -1.28], "mean_distance_to_the_nearest_like_added_atom_Å": {"O": 3.32}, "the_surface's_atoms": [{"atoms": "6 Ge, bonded to 1 O of the added atoms", "rise_Å": 0.03, "Bader_charge_e": [0.43, 1.07], "change_of_Löwdin_charge_e": 0.45, "back_bonds_an_atom": {"before": 3.2, "kept": 2.2, "broken": 1.0}, "kept_back_bonds": {"to": "Ge", "length_Å": [2.45, 2.432], "ICOHP_eV": [-5.18, -5.31], "ICOBI": [0.86, 0.829]}}, {"atoms": "1 Ge, bonded to 2 O of the added atoms", "rise_Å": 0.36, "Bader_charge_e": [0.52, 1.7], "change_of_Löwdin_charge_e": 0.79, "back_bonds_an_atom": {"before": 3.0, "kept": 1.0, "broken": 2.0}, "kept_back_bonds": {"to": "Ge", "length_Å": [2.448, 2.412], "ICOHP_eV": [-5.2, -5.46], "ICOBI": [0.858, 0.815]}}], "broken_back_bonds_in_the_cell": 4}, "levels_eV": {"about": "The edges are the highest filled and lowest empty levels on the mesh, from the vacuum over the top face. The whole slab's are often states of its untreated back, so the upper half's take only levels with a third or more of their weight above about the starting slab's middle, and can jump by 1 eV or more as a level crosses that share. They are a thin slab's, which may be surface states, and aren't the bulk's ionisation energy or electron affinity.", "edges": {"r²SCAN+rVV10": {"before": {"whole_slab": [-6.4, -5.08], "upper_half": [-6.4, -5.08]}, "after": {"whole_slab": [-6.38, -5.05], "upper_half": [-6.38, -5.05]}}, "HSE06": {"before": {"whole_slab": [-6.65, -4.92], "upper_half": [-6.65, -4.92]}, "after": {"whole_slab": [-6.65, -4.93], "upper_half": [-6.65, -4.93]}}}, "rise_of_the_vacuum_level_over_the_held_atoms'_potential": {"r²SCAN+rVV10": 0.1, "RPBE": 0.09, "rev-vdW-DF2": 0.11, "HSE06": 0.1}}, "other_structures": {"others_that_r²SCAN+rVV10_relaxed_to_within_0.01_to_0.2_eV_a_cell": 2}, "structure": {"about": "Relaxed in r²SCAN+rVV10, in Cartesian Å, and without its 48 deepest atoms.", "cell": [[11.313, 0.0, 0.0], [0.0, 11.313, 0.0], [0.0, 0.0, 31.0]], "added": ["O 1.39 9.92 12.01", "O 9.92 7.06 11.96", "O 4.40 1.80 11.29", "O 2.94 4.00 11.12"], "others": ["Cl 2.37 2.12 13.70", "Cl 5.49 11.27 13.48", "Cl 8.37 3.07 13.38", "Cl 5.86 5.58 13.35", "Cl 0.54 5.00 13.10", "Cl 3.38 7.83 13.07", "Cl 7.82 9.08 12.96", "Cl 10.46 0.55 12.92", "Ge 2.75 2.32 11.63", "Ge 5.39 0.31 11.37", "Ge 2.53 8.73 11.34", "Ge 11.07 5.88 11.32", "Ge 7.97 3.36 11.29", "Ge 6.21 5.14 11.29", "Ge 0.15 10.95 11.27", "Ge 8.73 8.17 11.26", "Ge 7.11 1.44 10.06", "Ge 4.22 9.92 10.04", "Ge 4.29 4.39 10.00", "Ge 9.83 4.26 9.99", "Ge 1.33 1.29 9.97", "Ge 1.38 7.09 9.96", "Ge 7.09 6.97 9.95", "Ge 9.89 9.78 9.89", "Ge 5.66 8.49 8.65", "Ge 11.30 2.84 8.64", "Ge 8.51 0.02 8.62", "Ge 5.60 2.78 8.61", "Ge 2.87 5.75 8.57", "Ge 2.84 11.29 8.55", "Ge 0.00 8.44 8.47", "Ge 8.50 5.64 8.47"]}, "run_times": ["r²SCAN+rVV10 relaxation of the starting surface in our DFT code, with other functionals' single points (80 atoms): 775 s on 16 vCPUs (AMD EPYC).", "r²SCAN+rVV10 relaxations of a gas in our DFT code, with other functionals' single points, 6 runs (1 to 3 atoms): 29 to 800 s each on 8 vCPUs (AMD EPYC).", "relaxations with the treatment undone, on the learned potential PET-MAD-S (1.6): 59 s on 16 vCPUs (Intel Xeon).", "r²SCAN+rVV10 relaxations of the surfaces that products leave behind, in our DFT code, with other functionals' single points (78 atoms): 4,196 s on 16 vCPUs (Intel Xeon).", "HSE06 single points in our DFT code, from r²SCAN+rVV10's states, 2 runs (80 to 84 atoms): 105 to 143 s each on one H100.", "a look for atoms to remove, on the learned potential PET-MAD-S (1.6): 32 s on 16 vCPUs (Intel Xeon).", "basin hopping on the learned potentials PET-MAD-XS and PET-MAD-S (1.6), 3 runs (84 atoms): 826 to 1,014 s each on 16 vCPUs (AMD EPYC, Intel Xeon).", "random changes to structures, with no calculation: 5 s on 4 vCPUs (Intel Xeon).", "relaxations with a learned potential, and not DFT, 4 runs (84 atoms): 1 to 18 s each on one shared H100.", "r²SCAN+rVV10 relaxations of a coverage's candidates in our DFT code, with other functionals' single points (84 atoms): 3,768 s on 32 vCPUs (Intel Xeon).", "r²SCAN+rVV10 relaxations of the surfaces that products leave behind, in our DFT code, with other functionals' single points (82 atoms): 9,335 s on 32 vCPUs (Intel Xeon).", "a look for atoms to remove, on the learned potential PET-MAD-S (1.6): 25 s on 32 vCPUs (AMD EPYC 9755)."]}